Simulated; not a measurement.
{"formula": "TaFeRuGe", "space_group": "F-43m", "property": "altermagnetism and spin splitting", "method": {"name": "r²SCAN", "program": "dft", "known_error": "Its classing of a given order agreed with a second analysis for all 137 antiferromagnets in our tests, so it is as sure as the calculated order and structure."}, "notes": ["The values leave out spin–orbit coupling.", "The remaining notes are on the crystal's structure and ground state.", "r²SCAN puts the magnetic metals Cr, Fe and Co too low in energy beside many of their compounds, so one that has been made can seem unstable, most of all where that element is among its competing phases.", "r²SCAN can give a metal moments that are too large, or that the real one lacks, and can choose the wrong order."], "caution": "The crystal's structure or ground state is in some doubt; see the notes after the results.", "structure": {"cell": {"a": 6.077}, "sites": [["Ta", "4a", 0, 0, 0], ["Fe", "4c", 0.25, 0.25, 0.25], ["Ru", "4d", 0.75, 0.75, 0.75], ["Ge", "4b", 0.5, 0.5, 0.5]], "relaxed_in": "r²SCAN", "starting_structure": "a calculated one from the Open Quantum Materials Database"}, "values": {"is_altermagnet": false, "largest_spin_moment_within_a_sphere_μB": 1.98}, "ground_state": {"method": "r²SCAN", "program": "dft", "energy_above_hull_meV_per_atom": 102, "magnetic_order": "antiferromagnetic"}, "notes_on_the_results": {"notes": ["In the calculated order, spins are opposed in 2/3 of the Fe–Fe pairs at 4.30 Å and in none at 6.08 Å. The real crystal's pattern can be another.", "It isn't an altermagnet, since a translation takes one spin's atoms to the other's, which makes the two spins' bands the same at every k-point. None of the orders that were searched is one.", "The remaining notes are on the crystal's structure and ground state.", "In its magnetic order, a distortion strains the crystal by up to 1.2%, which is averaged out in the structure that is given."]}}